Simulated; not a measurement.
{"formula": "Pr5Ni6In11", "space_group": "Cmmm", "property": "surface energy and work function", "of": {"face": "(0 1 0)", "termination": "In, with 2 Pr at 0.78 Å beneath it as cut"}, "method": {"name": "r²SCAN on a slab", "program": "our DFT code", "known_error": "In our r²SCAN tests, work functions were 0.2 eV too low on average and up to 0.7 (37 faces of 16 crystals), and five elements' mean surface energies within 21% of measurement; compounds' are untested."}, "notes": ["The slab has no spin, so any moment that Ni would take up at the face is left out.", "The surface stress is rough: in our test on one face of a metal, it went from 0.8 to 1.9 N/m with the mesh and the thickness.", "The cut breaks 24.7 Pr–In (3.34 to 3.44 Å), 6.2 Pr–Ni (2.88 Å), 3.1 In–In (3.27 Å) and 3.1 Ni–In (2.67 Å) bonds per nm², for the two new faces together.", "The slab is bare and stoichiometric. A learned potential (PET-OMat) chose its cut and starting positions, from which r²SCAN relaxed it. A reconstruction may have been missed, and no other thickness was tried.", "The remaining notes are on the crystal's structure and ground state.", "Pr is calculated as trivalent, with its 4f electrons held in the core, so their moment and levels are left out. Its PAW file is pslibrary's, regenerated with an added f projector that was set by agreement with VASP."], "structure": {"cell": {"a": 14.638, "b": 14.64, "c": 4.417}, "sites": [["Pr", "2a", 0, 0, 0], ["Pr", "8q", 0.1378, 0.3273, 0.5], ["Ni", "4i", 0, 0.4084, 0], ["Ni", "8q", 0.083, 0.1384, 0.5], ["In", "2c", 0.5, 0, 0.5], ["In", "4g", 0.339, 0, 0], ["In", "4h", 0.1931, 0, 0.5], ["In", "4i", 0, 0.2259, 0], ["In", "8p", 0.1906, 0.1555, 0]], "relaxed_in": "r²SCAN", "starting_structure": "a calculated one from the Materials Project", "slab": {"atoms": 44, "thickness_A": 14.6, "surface_cell": {"a": 4.42, "b": 14.64, "gamma": 90.0}}}, "values": {"surface_energy_J_per_m2": 1.16, "work_function_eV": 3.4, "tensile_surface_stress_averaged_over_directions_N_per_m": 2.1, "outer_atoms_move_out_from_slab_middle_A": {"In": -0.23}}, "ground_state": {"method": "r²SCAN", "program": "our DFT code", "energy_above_hull_meV_per_atom": 0, "magnetic_order_without_4f_moments": "none"}, "notes_on_the_results": {"notes": ["Another cut of this face gives 1.15 J/m², as the mean of its two sides.", "Another cut of this face gives 1.14 J/m², as the mean of its two sides."]}, "run_times": {"this_property": ["The learned potential PET-OMat, first guess at the structure, which DFT may not use (22 atoms): 9 s on 4 vCPUs (AMD EPYC).", "The learned potential PET-OMat, screening and relaxations of candidate slabs, 3 runs (at most 112 atoms): from 46 s (1 face) to 2.4 min (13 faces) on 16 vCPUs, summing to 4.5 min.", "Our DFT code, r²SCAN relaxation in a fixed cell, 6 runs (cell with vacuum): from 53 s to 3.4 min (both of those: 44 atoms, 27 k-points, 6 steps) on 16 vCPUs (Intel Xeon), summing to 9.4 min.", "Our DFT code, r²SCAN single point, 10 runs: from 47 s (22 atoms, 78 k-points, cell with vacuum) to 3.1 min (44 atoms, 52 k-points, cell with vacuum) on 16 vCPUs (Intel Xeon), summing to 18 min.", "Together these used 8.4 vCPU-hours.", "These runs were for 6 cuts of its faces together."]}}